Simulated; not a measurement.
{"formula": "Zn2Sn3O8", "space_group": "C2/m", "property": "Mössbauer parameters", "of": {"nucleus": "119Sn"}, "method": {"name": "r²SCAN", "program": "dft", "known_error": "In our tests its isomer shifts missed 27 measured ones by 0.12 mm/s on average, and its splittings were typically a quarter off, and too large for tin(II)."}, "notes": ["The parameters are for atoms at rest. Velocities are for the γ ray of 23.87 keV. The splitting has the sign of eQVzz, for the excited level's tabulated quadrupole moment Q of −132 mb (Stone, IAEA, INDC(NDS)-0833, 2021). A site's number counts its element's sites in the structure's order.", "The isomer shift is against CaSnO₃ or SnO₂, from the density at the nucleus by a straight line that is fitted to the measured shifts of 27 sites. How well it ranks similar crystals hasn't been tested.", "Spin–orbit coupling is left out, which can move the gradients at and beside Sn. In our tests it moved some heavy elements' by next to nothing, and Bi's in Bi₂Se₃ by over half.", "The remaining notes are on the crystal's structure and ground state.", "The gap of an oxide of Zn, Cd, In or tetravalent Sn in r²SCAN is often half the real one."], "values": {"sites": {"Sn1": {"isomer_shift_mm_per_s": 0.25, "quadrupole_splitting_mm_per_s": 0.59, "Vzz_1e21_V_per_m2": -7.07, "asymmetry": 0.16, "Vzz_axis": "at 35° to its shortest bond (to O)"}, "Sn2": {"isomer_shift_mm_per_s": 0.22, "quadrupole_splitting_mm_per_s": -0.66, "Vzz_1e21_V_per_m2": 7.47, "asymmetry": 0.64, "Vzz_axis": "at 69° to its shortest bond (to O)"}}, "mean_isomer_shift_mm_per_s": 0.23}, "structure": {"cell": {"a": 9.862, "b": 6.132, "c": 5.394, "beta": 99.88}, "sites": [["Zn", "4i", 0.3022, 0, 0.9284], ["Sn", "2a", 0, 0, 0], ["Sn", "4h", 0, 0.2563, 0.5], ["O", "4i", 0.1047, 0, 0.3614], ["O", "4i", 0.393, 0, 0.6316], ["O", "8j", 0.124, 0.2289, 0.8607]], "relaxed_in": "r²SCAN", "starting_structure": "a calculated one from the Alexandria database"}, "ground_state": {"method": "r²SCAN", "program": "dft", "energy_above_hull_meV_per_atom": 107, "magnetic_order": "none"}, "notes_on_the_results": {"notes": ["By Löwdin's projections, Sn1's valence shell holds 0.85 s and 1.53 p electrons, of which the p orbital along the axis of Vzz holds 0.50 electrons, and the two across it 0.51 each on average; Sn2's valence shell holds 0.83 s and 1.46 p electrons, of which the p orbital along the axis of Vzz holds 0.48 electrons, and the two across it 0.49 each on average. These counts move charge from anions to cations, so they compare only between sites with like neighbours, and to about 0.03 electron. In our tests an imbalance of under 0.2 electron followed the gradient poorly. In a few test crystals an s electron was worth about +3.6 mm/s of shift, and a p electron −0.4.", "The remaining notes are on the crystal's structure and ground state.", "Another structure of this formula, one from the Materials Project in space group P6_3mc, lies 23 meV per atom below the crystal."]}, "run_times": {"this_property": ["r²SCAN single point with electric field gradients (13 atoms, 240 k-points): 17 s on 4 vCPUs (AMD EPYC).", "r²SCAN single point (13 atoms, 240 k-points): 27 s on 4 vCPUs (AMD EPYC).", "Together these used 2.9 vCPU-minutes."]}}